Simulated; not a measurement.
{"fragment": "SiH3CH3", "formula": "SiCH6", "covered_by": "Cl*, 11 in the cell, or 9.9 a nm²", "face": "CoSi₂(111)", "about": "Part of a network of reactions for the thermal atomic layer deposition of CoSi2 on itself. The slab was cut from the crystal at rev-vdW-DF2's lattice (a = 5.349 Å), and is 10.7 Å thick, with its lowest 50% of atoms held and Si outermost. In rev-vdW-DF2 it had the lowest surface energy of 18 endings of 9 low-index faces that aren't polar, each in its smallest cell, at chemical potentials midway between those of the film's equilibria with its two neighbouring solids. In rev-vdW-DF2's tests of this slab with Cl, CO and an adatom, a finer k-mesh than the energies' moved an energy of adsorption by up to 0.02 eV (1.6%), a wider cell (where the site was the same) by 0.01 eV (1.2%), and more held layers by 0.09 eV (7.5%), where the percentages are of those energies' mean size.", "method": "Plane-wave PAW DFT in our DFT code. rev-vdW-DF2 made the structures and vibrations, from starts that learned potentials proposed, and r²SCAN+rVV10, optB88-vdW and RPBE are single points on those structures. optB88-vdW is close kin to rev-vdW-DF2, so their agreement shows little. RPBE has no dispersion, so it binds large fragments too weakly, to the slab and to each other. A star marks what is adsorbed. Energies are electronic, with no zero-point energy unless they say so. PET-MAD ran with D3 dispersion. The slab is Co36Si72, with its lowest 54 atoms held, in a cell of 1.12 nm² by 30 Å, with a dipole correction. Its k-mesh is 2×2 shifted for structures and 3×3 shifted for energies, which are extrapolated from a Gaussian smearing of 0.2 eV. Each energy had a search for lower electronic states. rev-vdW-DF2's also tested for a magnet, and the other methods have spin only where it found one. In a bond or a structure the slab's atoms are marked (s) and the layer's (l), and z is from the slab's highest atom under the layer alone. Atoms count as bonded within 1.22 times the sum of their covalent radii plus 0.1 Å, and hollows of different stacking aren't told apart. Wavenumbers are with the slab held still, so by the reduced mass the stretch of a bond to one of its atoms is too low, by up to about half where that atom is much the lighter. The layer is held still too, so the stretch of a heavy atom's bond to one of its light atoms can be several times too low. The layer's copies are spectators, and whatever the equation names is added to them. Every structure has that same count, which stay whole on the slab but are arranged anew, and its energy is taken against the layer alone, as its own search arranged it, which needn't be the lowest way. What is added can squeeze the spectators into the rest of a small cell, which can cost more than on a wide face at this coverage. Only a metal atom that is added, bare or in a complex, may bond to spectators, and not if one of its ligands is their like. Any other bond to one counts as another species, and so as another step. Whether such a layer would form, or last at a process's temperature, isn't tested here.", "the_layer_alone_in_rev-vdW-DF2": {"copies_by_their_bonds": {"Cl to 1 Si": 9, "Cl to 1 Co and 1 Si": 2}, "it_rebuilds_the_face": "It moves atoms of the slab by up to about 1.5 Å."}, "known_errors": ["Against 9 binding energies of H, O and small molecules on Ru, Rh and Ir, derived from measurements, the mean absolute error was 0.33 eV (29% of the mean size) in rev-vdW-DF2, 0.49 (43%) in r²SCAN+rVV10, 0.33 (29%) in optB88-vdW and 0.29 (25%) in RPBE. In rev-vdW-DF2, all of them were too strong. RPBE's error is mostly that of NH₃ and two alkanes, which it binds too weakly or not at all. In rev-vdW-DF2, 7 differences between them of over 0.2 eV (0.61 on average) were 25% off, and 100% had the right sign. So rev-vdW-DF2 missed our pass mark (0.2 eV and 25%, with differences under 50% off and 85% right in sign). Trends between faces are barely tested. No measured case had a halogen, a precursor or a large ligand, or was on Mo or a compound.", "That check is of clean faces. Among spectators only two values were checked, water's binding among O on Ru and CO's barrier to burning among O on Rh (with 0.44 of a layer, against the measured 0.5), and the mean absolute error was 0.18 eV (20% of the mean size) in rev-vdW-DF2, 0.33 (37%) in r²SCAN+rVV10, 0.18 (21%) in optB88-vdW and 0.27 (30%) in RPBE. These are too few for a pass.", "A lower arrangement may exist. A fragment that is no step's reactant has seldom had such a start.", "Of 161 random states and tops on covered faces, a search twice as long from another seed found one lower by over 0.1 eV for 29 (18%), by 1.12 eV at most, and only a higher one for 25. It found one for 1 of the 2 that had none.", "In 14 random cases with no spin in the narrower cells, VASP's r²SCAN+rVV10 gave the saddles' heights over their two ends within 0.008 eV of this program's on average (1.0% of their mean size), and 0.04 eV at worst."], "search": "The learned potential PET-MAD relaxed 112 starts, and then 96 changes to the lowest. The starts brought the free molecule down onto the layer or into a hole in it, or took its poses from the clean face, so a lower form may lie behind a barrier. Some were set aside, as a spectator rose out of contact with the slab (2 starts). Another learned potential relaxed the lowest again. DFT relaxed 4 of the proposed structures.", "reaction": "SiH3CH3(g) → SiH3CH3*", "its_energy_eV": {"covered": {"rev-vdW-DF2": -0.23, "r²SCAN+rVV10": -0.24, "optB88-vdW": -0.33, "RPBE": 0.11, "range": "0.44 eV, 193% of their mean size (0.10 eV without RPBE)", "signs": "differ, but only by RPBE's"}, "clean": {"rev-vdW-DF2": -0.28, "r²SCAN+rVV10": -0.28, "optB88-vdW": -0.35, "RPBE": 0.14}}, "rise_from_the_clean_face_eV": {"rev-vdW-DF2": 0.05, "r²SCAN+rVV10": 0.04, "optB88-vdW": 0.02, "RPBE": -0.02, "range": "0.07 eV, of values near zero (0.03 eV without RPBE)", "signs": "too near zero to tell"}, "in_rev-vdW-DF2": {"bonded": "it lies clear of the slab", "bonded_on_the_clean_face": "no bond to the slab", "bonds_to_the_slab_Å": "none, and the nearest contact is 4.21 Å", "own_bonds_Å": {"C1–H2": 1.1, "C1–H3": 1.1, "C1–H4": 1.1, "C1–Si5": 1.88, "Si5–H6": 1.5, "Si5–H7": 1.5, "Si5–H8": 1.49}, "bader_charge_e": 0.01, "bader_charges_e": {"C1": -0.71, "H2": 0.01, "H3": 0.01, "H4": 0.02, "Si5": 2.67, "H6": -0.66, "H7": -0.66, "H8": -0.67}, "work_function_eV": {"the_layer_alone": 5.8, "with_it": 5.84}, "wavenumbers_cm-1": "21 26 34 58 80 97 204 505 510 684 857 859 910 929 931 1243 1409 1412 2146 2147 2157 2953 3022 3032", "to_the_nearest_spectators_Å": ["H4–Cl(l) 3.25", "H4–Cl(l) 3.26", "Si5–Cl(l) 3.91"], "structure_Å": "C1 0.00 0.00 4.51; H2 -0.03 0.99 4.98; H3 -0.86 -0.58 4.88; H4 -0.12 0.14 3.42; Si5 1.61 -0.88 4.90; H6 1.65 -2.24 4.28; H7 2.78 -0.10 4.37; H8 1.79 -1.03 6.37; Cl(l) -1.91 -0.08 0.72; Cl(l) -1.74 2.58 2.00; Cl(l) 0.28 -2.16 1.45"}, "notes_on_the_results": {"doubts": ["SiH3CH3*, with the layer, moves an atom of the slab by about 1.47 Å, so it doesn't simply lie on the face as that was cut."]}, "run_times": ["a search for a fragment's layers with the learned potential PET-MAD (126 atoms): 2,509 s on 16 vCPUs (AMD EPYC).", "anneals by molecular dynamics, and relaxations with a learned potential, and not DFT (119 atoms): 93 s on one shared H100.", "relaxations with a learned potential, and not DFT, 2 runs (119 to 127 atoms): 2 s each on one shared H100.", "rev-vdW-DF2 relaxation of a slab in our DFT code, 8 runs (119 to 127 atoms): 112 to 289 s each on 16 vCPUs (AMD EPYC, Intel Xeon).", "rev-vdW-DF2 single point on a slab in our DFT code, with a search for lower electronic states, 4 runs (119 to 127 atoms): 31 to 1,109 s each on 16 vCPUs (AMD EPYC, Intel Xeon).", "a search for a fragment's poses with the learned potential PET-MAD (116 atoms): 363 s on 16 vCPUs (AMD EPYC).", "a search for a fragment's poses among spectators with the learned potential PET-MAD (127 atoms): 1,157 s on 16 vCPUs (Intel Xeon).", "r²SCAN+rVV10 single point on a slab in our DFT code, with a search for lower electronic states, 2 runs (119 to 127 atoms): 434 to 464 s each on 16 vCPUs (Intel Xeon).", "optB88-vdW single point on a slab in our DFT code, with a search for lower electronic states, 2 runs (119 to 127 atoms): 85 to 130 s each on 16 vCPUs (AMD EPYC).", "RPBE single point on a slab in our DFT code, with a search for lower electronic states, 2 runs (119 to 127 atoms): 49 to 117 s each on 16 vCPUs (AMD EPYC, Intel Xeon).", "rev-vdW-DF2 force constants of an adsorbate by finite differences in our DFT code, 2 runs (127 atoms): 479 to 1,316 s each on 16 vCPUs (AMD EPYC, Intel Xeon)."]}